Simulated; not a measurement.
{"formula": "Na2Ba3PaS6", "space_group": "C2/m", "property": "electric field gradients and quadrupole couplings", "method": {"name": "r²SCAN+rVV10", "program": "dft", "known_error": "In our tests on 74 crystals, none a known magnet or with a U, 83 quadrupole couplings lay typically 10% from the measured ones, but small ones can be far off, and in four salts with nearly degenerate d orbitals Fe's Mössbauer splittings were mostly 1.6 to 3 times too large."}, "notes": ["The gradients are for atoms at rest. Vzz is the tensor's principal value of largest size. A coupling is the size of eQVzz/h, for the isotope's tabulated quadrupole moment Q (Stone, IAEA, INDC(NDS)-0833, 2021). A site's number counts its element's sites in the structure's order.", "Spin–orbit coupling is left out, which can move the gradients at and beside Pa. In our tests it moved some heavy elements' by next to nothing, and Bi's in Bi₂Se₃ by over half.", "The gradients are those of the magnetic state, whose order, uneven filling of the orbitals or slight distortion can give a site a gradient or an asymmetry that the structure's symmetry forbids. Where it makes a site's atoms differ, the largest is given. An NQR line leaves out the hyperfine field of that order, which would split it.", "The remaining notes are on the crystal's structure and ground state.", "Few compounds of Pa have been made, so a missing competing phase is likelier than usual.", "A partly filled 5f shell has several states in r²SCAN, and a calculation can end in one that is up to 0.1 eV per atom above the lowest, with another gap and another ranking of the magnetic orders.", "r²SCAN puts the filled 5f levels of protactinium too high and the empty ones too low, so the real gap may be much wider than r²SCAN's.", "With spin–orbit coupling a gap in r²SCAN+rVV10 is usually too narrow, so it needn't be nearer the real one than the gap without.", "r²SCAN+rVV10 can choose the wrong magnetic order, or give one to a crystal that really has none."], "caution": "Some of these results are doubtful; see the notes after them.", "values": {"sites": {"Na": {"Vzz_1e21_V_per_m2": 0.34, "asymmetry": 0.43, "Vzz_axis": "at 64° to its shortest bond (to S)", "isotope": "23Na", "quadrupole_coupling_size_MHz": 0.867, "highest_NQR_line_MHz": 0.446}, "Ba1": {"Vzz_1e21_V_per_m2": -10.5, "asymmetry": 0.52, "isotope": "137Ba", "quadrupole_coupling_size_MHz": 59.8, "highest_NQR_line_MHz": 31.2}, "Ba2": {"Vzz_1e21_V_per_m2": -6.74, "asymmetry": 0.16, "isotope": "137Ba", "quadrupole_coupling_size_MHz": 38.5, "highest_NQR_line_MHz": 19.3}, "Pa": {"Vzz_1e21_V_per_m2": null}, "S1": {"Vzz_1e21_V_per_m2": -0.5, "asymmetry": 0.96, "isotope": "33S", "quadrupole_coupling_size_MHz": 0.846, "highest_NQR_line_MHz": 0.483}, "S2": {"Vzz_1e21_V_per_m2": 0.46, "asymmetry": 0.18, "isotope": "33S", "quadrupole_coupling_size_MHz": 0.772, "highest_NQR_line_MHz": 0.388}}}, "structure": {"cell": {"a": 7.455, "b": 12.897, "c": 7.372, "beta": 109.26}, "sites": [["Na", "4g", 0, 0.165, 0], ["Ba", "2c", 0, 0, 0.5], ["Ba", "4h", 0, 0.3258, 0.5], ["Pa", "2b", 0, 0.5, 0], ["S", "4i", 0.2696, 0, 0.2299], ["S", "8j", 0.2298, 0.345, 0.2222]], "relaxed_in": "r²SCAN+rVV10", "starting_structure": "a calculated one from the Alexandria database"}, "ground_state": {"method": "r²SCAN+rVV10", "program": "dft", "energy_above_hull_meV_per_atom": 50, "magnetic_order": "ferromagnetic", "kind_of_order_is_decided_in_this_method": false}, "notes_on_the_results": {"notes": ["In 10²¹ V/m², Vzz comes out as +3.06 (asymmetry 0.28) at Pa. That isn't given as a value, since the f shell may be partly filled, and this calculation can't be relied on for which of its orbitals are filled.", "Where the asymmetry is near 1, Vzz's sign and axis say little.", "The remaining notes are on the crystal's structure and ground state.", "The ground state's moments on protactinium are the spins alone, without the orbital moments that spin–orbit coupling brings. The real moments on protactinium, and their order, may be quite different, or they may vanish.", "The magnetic order is undecided, since the lowest states are too close to rank with confidence. The spins lie 7.4 Å or more apart and hardly couple, so they would be paramagnetic at all but the lowest temperatures.", "The gap depends on the order: in r²SCAN+rVV10 and on the same k-points, another state, with opposed spins and no net moment, has a gap that is 0.06 eV wider."]}, "run_times": {"this_property": ["r²SCAN+rVV10 single point with electric field gradients (12 atoms, 180 k-points, spin-polarised): 44 s on 16 vCPUs (Intel Xeon)."]}}